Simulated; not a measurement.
{"formula": "V2Ni21B6", "space_group": "Fm-3m", "property": "relaxed structure and formation energy", "method": {"name": "r²SCAN", "program": "dft", "known_error": "On magnetic metals in our tests, it missed measured formation enthalpies by 0.08 eV per atom and volumes by 2% on average. Its competing phases and elements may have used any of our builds. Put on one zero, their energies agreed within 0.13 meV per atom in nine of ten, but about one magnetic run in fifty ended in another state."}, "notes": ["A learned potential took the relaxation's first steps, and DFT finished it. No distortion of lower symmetry was looked for, except any that an order of spins or orbitals brings, so the crystal may be unstable against one.", "The hull is built from a list of measured and predicted phases of these elements, in the same method. Most of those were relaxed by a learned potential and then loosely by DFT, which in a few left the potential's cell as it was.", "In our tests the cohesive energies of 22 transition metals missed by 0.4 eV per atom on average, and a compound carries its elements' errors in proportion.", "The states at the Fermi level are averaged over about 0.1 eV.", "A label such as Ni1 counts that element's sites, in the structure's order.", "The formation energy is relative to bcc V, ferromagnetic fcc Ni and α-rhombohedral B.", "Our list of phases has no other structure of this formula, so none was compared.", "The relaxed crystal is itself among the listed phases, one from the Materials Project."], "caution": "Some of these results are doubtful; see the notes after them.", "structure": {"cell": {"a": 10.341}, "sites": [["V", "8c", 0.25, 0.25, 0.25], ["Ni", "4a", 0, 0, 0], ["Ni", "32f", 0.3813, 0.3813, 0.3813], ["Ni", "48h", 0, 0.1702, 0.1702], ["B", "24e", 0.2693, 0, 0]], "relaxed_in": "r²SCAN", "before_relaxation": {"source": "a calculated one from the Materials Project", "space_group": "Fm-3m", "cell": {"a": 10.345}, "sites": [["V", "8c", 0.25, 0.25, 0.25], ["Ni", "4a", 0, 0, 0], ["Ni", "32f", 0.3814, 0.3814, 0.3814], ["Ni", "48h", 0, 0.1702, 0.1702], ["B", "24e", 0.2691, 0, 0]]}}, "values": {"formation_energy_eV_per_atom": -0.265, "energy_above_hull_meV_per_atom": 6, "cohesive_energy_eV_per_atom": 5.24, "band_gap_eV": 0.0, "states_at_fermi_level_per_eV_per_atom": 0.74, "unenhanced_sommerfeld_coefficient_mJ_per_K2_per_mol_of_atoms": 1.75, "density_g_per_cm3": 8.4, "volume_Å3_per_atom": 9.53, "magnetic_order": "ferrimagnetic", "kind_of_order_is_decided_in_this_method": false, "net_moment_μB_per_formula_unit": 0.01, "dimensions_of_bonding": 3, "is_polar": false, "nearest_neighbours_Å": {"Ni–B": 2.04, "Ni–Ni": 2.34, "V–Ni": 2.35}, "neighbours": {"V": "16 Ni (4 at 2.35 and 12 at 2.84 Å)", "Ni1": "12 Ni at 2.49 Å", "Ni2": "3 B at 2.09 Å, 1 V at 2.35 Å and 9 Ni (3 at 2.46 and 6 at 2.56 Å)", "Ni3": "2 B at 2.04 Å (150° apart), 10 Ni (1 at 2.34, 5 at 2.49 and 4 at 2.56 Å) and 2 V at 2.84 Å", "B": "8 Ni (4 at 2.04 and 4 at 2.09 Å) [BNi₈ square antiprism]"}, "lowest_mixture_of_other_formulas": [{"formula": "V3Ni20B6", "space_group": "Fm-3m", "share_of_atoms": 0.667, "formation_energy_eV_per_atom": -0.308, "structure_is_from": "the Materials Project"}, {"formula": "Ni3B", "space_group": "Pnma", "share_of_atoms": 0.276, "formation_energy_eV_per_atom": -0.241, "structure_is_from": "the Materials Project"}, {"formula": "Ni", "share_of_atoms": 0.058}], "energy_above_that_mixture_meV_per_atom": 6}, "notes_on_the_results": {"notes": ["Another order lies about as low in the rougher runs, and the net moment is small, so the kind of order isn't decided.", "DFT often gives a metal weak moments that the real one lacks, so this one's may not be real."]}, "run_times": {"relaxation_and_ground_state": ["The learned potential PET-OMat, first guess at the structure, which DFT may not use (29 atoms): 8 s on 4 vCPUs (AMD EPYC).", "r²SCAN single point, 4 runs (29 atoms): from 15 s (5×5×5 k-mesh, light settings) to 41 s (128 k-points, spin-polarised, light settings) on 4 vCPUs (Intel Xeon), summing to 1.8 min.", "r²SCAN single point, 6 runs: from 7 s (29 atoms, 8×8×8 k-mesh) to 5.2 min (58 atoms, 64 k-points, spin-polarised, light settings) on 16 vCPUs, summing to 8.6 min.", "r²SCAN relaxation, 2 runs (29 atoms, 5×5×5 k-mesh, spin-polarised, 6 steps): 15 to 51 s each on 16 vCPUs.", "r²SCAN single point with band energies (29 atoms, 8×8×8 k-mesh, bands at 47 k-points, spin-polarised): 79 s on 16 vCPUs (Intel Xeon).", "Together these used 3.1 vCPU-hours."]}}